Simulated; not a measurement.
{"formula": "V4W3Al", "space_group": "Pmmm", "property": "electric field gradients and quadrupole couplings", "method": {"name": "r²SCAN", "program": "dft", "known_error": "In our tests on 74 crystals, none a known magnet or with a U, 83 quadrupole couplings lay typically 10% from the measured ones, but small ones can be far off, and in four salts with nearly degenerate d orbitals Fe's Mössbauer splittings were mostly 1.6 to 3 times too large."}, "notes": ["The gradients are for atoms at rest. Vzz is the tensor's principal value of largest size. A coupling is the size of eQVzz/h, for the isotope's tabulated quadrupole moment Q (Stone, IAEA, INDC(NDS)-0833, 2021). A site's number counts its element's sites in the structure's order.", "Spin–orbit coupling is left out, which can move the gradients at and beside W. In our tests it moved some heavy elements' by next to nothing, and Bi's in Bi₂Se₃ by over half.", "We haven't compared a gradient at W1 and W2 with measurement, so the known error doesn't cover it.", "The gradients are those of the magnetic state, whose order, uneven filling of the orbitals or slight distortion can give a site a gradient or an asymmetry that the structure's symmetry forbids. Where it makes a site's atoms differ, the largest is given. An NQR line leaves out the hyperfine field of that order, which would split it."], "caution": "Some of these results are doubtful; see the notes after them.", "values": {"sites": {"V1": {"Vzz_1e21_V_per_m2": -1.09, "asymmetry": 0.98, "isotope": "51V", "quadrupole_coupling_size_MHz": 1.36, "highest_NQR_line_MHz": 0.262}, "V2": {"Vzz_1e21_V_per_m2": 5.6, "asymmetry": 0.83, "isotope": "51V", "quadrupole_coupling_size_MHz": 7.04, "highest_NQR_line_MHz": 1.4}, "V3": {"Vzz_1e21_V_per_m2": -2.61, "asymmetry": 0.76, "isotope": "51V", "quadrupole_coupling_size_MHz": 3.28, "highest_NQR_line_MHz": 0.658}, "W1": {"Vzz_1e21_V_per_m2": -6.76, "asymmetry": 0.01}, "W2": {"Vzz_1e21_V_per_m2": -6.41, "asymmetry": 0.57}, "Al": {"Vzz_1e21_V_per_m2": 1.06, "asymmetry": 0.5, "Vzz_axis": "along a", "isotope": "27Al", "quadrupole_coupling_size_MHz": 3.76, "highest_NQR_line_MHz": 1.08}}}, "structure": {"cell": {"a": 3.106, "b": 4.284, "c": 8.651}, "sites": [["V", "1a", 0, 0, 0], ["V", "1c", 0, 0, 0.5], ["V", "2r", 0, 0.5, 0.246], ["W", "1f", 0.5, 0.5, 0], ["W", "2s", 0.5, 0, 0.2578], ["Al", "1h", 0.5, 0.5, 0.5]], "relaxed_in": "r²SCAN", "starting_structure": "a calculated one from the Alexandria database"}, "ground_state": {"method": "r²SCAN", "program": "dft", "energy_above_hull_meV_per_atom": 51, "magnetic_order": "antiferromagnetic", "kind_of_order_is_decided_in_this_method": false}, "notes_on_the_results": {"notes": ["By Löwdin's projections, Al's p orbital along the axis of Vzz holds 0.82 electrons, and the two across it 0.94 each on average. These counts move charge from anions to cations, so they compare only between sites with like neighbours, and to about 0.03 electron. In our tests an imbalance of under 0.2 electron followed the gradient poorly.", "At V1, V2, V3, W1 and W2, a coarser mesh of k-points may change the gradient by up to a quarter, or by 0.04 × 10²¹ V/m² where it is small.", "Where the asymmetry is near 1, Vzz's sign and axis say little.", "The remaining notes are on the crystal's structure and ground state.", "The magnetic order is undecided, since the lowest states are too close to rank with confidence. Only some starts reach its moments, and DFT often gives such a metal moments that the real one lacks, so this one's may not be real."]}, "run_times": {"this_property": ["r²SCAN single point with electric field gradients, 2 runs (16 atoms, spin-polarised): 34 s (384 k-points) and 78 s (864 k-points) on 16 vCPUs (AMD EPYC).", "r²SCAN single point (16 atoms, 384 k-points, spin-polarised): 54 s on 16 vCPUs (AMD EPYC).", "Together these used 44 vCPU-minutes."]}}